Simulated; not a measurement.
{"formula": "Cs4NpS4", "space_group": "I-42m", "property": "Mössbauer parameters", "of": {"nucleus": "237Np"}, "method": {"name": "r²SCAN+rVV10", "program": "dft", "known_error": "In our tests its isomer shifts missed 6 measured ones by 6 mm/s on average, of a range of 92."}, "notes": ["The parameters are for atoms at rest. They are calculated with harder PAW data than usual. Velocities are for the γ ray of 59.54 keV. The coupling is eQVzz, for the ground level's tabulated quadrupole moment Q of +3886 mb (Stone, IAEA, INDC(NDS)-0833, 2021).", "The isomer shift is against NpAl₂, from the density at the nucleus by a straight line that is fitted to the measured shifts of 6 sites. So few sites, of which only one is in a metal, make the known error itself unsure. The one of Np(VI) was missed by 16 mm/s when it was left out of the fit. We haven't compared this nucleus's calculated couplings with measured ones.", "Spin–orbit coupling is left out, which can move the gradients at and beside Np. In our tests it moved some heavy elements' by next to nothing, and Bi's in Bi₂Se₃ by over half.", "The gradients are those of the magnetic state, whose order, uneven filling of the orbitals or slight distortion can give a site a gradient or an asymmetry that the structure's symmetry forbids.", "The remaining notes are on the crystal's structure and ground state.", "A partly filled 5f shell has several states in r²SCAN, and a calculation can end in one that is up to 0.1 eV per atom above the lowest, with another gap and another ranking of the magnetic orders.", "The ground state's moments on neptunium are the spins alone, without the orbital moments that spin–orbit coupling brings. The real moments on neptunium, and their order, may be quite different, or they may vanish.", "r²SCAN puts the filled 5f levels of neptunium too high and the empty ones too low, so the real gap may be much wider than r²SCAN's.", "With spin–orbit coupling a gap in r²SCAN+rVV10 is usually too narrow, so it needn't be nearer the real one than the gap without.", "r²SCAN+rVV10 can choose the wrong magnetic order, or give one to a crystal that really has none."], "caution": "The crystal's structure or ground state is in some doubt; see the notes after the results.", "structure": {"cell": {"a": 7.094, "c": 14.093}, "sites": [["Cs", "8i", 0.1938, 0.1938, 0.3551], ["Np", "2a", 0, 0, 0], ["S", "8i", 0.2041, 0.2041, 0.108]], "relaxed_in": "r²SCAN+rVV10", "starting_structure": "a calculated one from the Alexandria database"}, "values": {"sites": {"Np": {"isomer_shift_mm_per_s": -19, "quadrupole_coupling_mm_per_s": null}}}, "ground_state": {"method": "r²SCAN+rVV10", "program": "dft", "energy_above_hull_meV_per_atom": 72, "magnetic_order": "antiferromagnetic", "kind_of_order_is_decided_in_this_method": false}, "notes_on_the_results": {"notes": ["At Np the calculation gives a quadrupole coupling eQVzz of −9.03 mm/s, from Vzz = −4.62 along c and η = 0.92, with Vzz in 10²¹ V/m².", "No quadrupole coupling is given as a value, since the f shell may be partly filled, and this calculation can't be relied on for which of its orbitals are filled.", "No hyperfine field is given, since at Np it usually comes mostly from the 5f electrons' orbital moment, which needs spin–orbit coupling.", "The remaining notes are on the crystal's structure and ground state.", "The magnetic order is undecided, since the states that were compared may fill their orbitals differently.", "In its magnetic order, a distortion strains the crystal by up to 0.3% and shifts atoms by up to 0.02 Å, which is averaged out in the structure that is given."]}, "run_times": {"this_property": ["r²SCAN+rVV10 single point with electric field gradients (18 atoms, 64 k-points, spin-polarised, 800 eV cutoff): 3.2 min on 16 vCPUs (AMD EPYC)."]}}